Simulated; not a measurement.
{"formula": "Ag4ZnGa", "space_group": "Pmm2", "property": "relaxed structure and formation energy", "method": {"name": "r²SCAN", "program": "dft", "known_error": "On alloys and other crystals with few anions or none in our tests, it missed measured formation enthalpies by 0.05 eV per atom and volumes by 1.5% on average. Its competing phases and elements may have used any of our builds. Put on one zero, their energies agreed within 0.13 meV per atom in nine of ten, but about one magnetic run in fifty ended in another state."}, "notes": ["A learned potential took the relaxation's first steps, and DFT finished it. No distortion of lower symmetry was looked for, except any that an order of spins or orbitals brings, so the crystal may be unstable against one.", "The hull is built from a list of measured and predicted phases of these elements, in the same method. Most of those were relaxed by a learned potential and then loosely by DFT, which in a few left the potential's cell as it was.", "In our tests the cohesive energies of 22 transition metals missed by 0.4 eV per atom on average, and a compound carries its elements' errors in proportion.", "The states at the Fermi level are averaged over about 0.1 eV.", "A label such as Ag1 counts that element's sites, in the structure's order.", "The formation energy is relative to fcc Ag, hcp Zn and α-Ga."], "structure": {"cell": {"a": 2.842, "b": 4.492, "c": 7.812}, "sites": [["Ag", "1a", 0, 0, 0], ["Ag", "1b", 0, 0.5, 0.498], ["Ag", "1c", 0.5, 0, 0.6614], ["Ag", "1d", 0.5, 0.5, 0.1699], ["Zn", "1a", 0, 0, 0.3315], ["Ga", "1b", 0, 0.5, 0.8323]], "relaxed_in": "r²SCAN", "before_relaxation": {"source": "a calculated one from the Alexandria database", "space_group": "Pmm2", "cell": {"a": 2.889, "b": 4.445, "c": 8.06}, "sites": [["Ag", "1a", 0, 0, 0], ["Ag", "1b", 0, 0.5, 0.4986], ["Ag", "1c", 0.5, 0, 0.6645], ["Ag", "1d", 0.5, 0.5, 0.1724], ["Zn", "1a", 0, 0, 0.3272], ["Ga", "1b", 0, 0.5, 0.8278]]}}, "values": {"formation_energy_eV_per_atom": -0.001, "energy_above_hull_meV_per_atom": 34, "cohesive_energy_eV_per_atom": 2.63, "band_gap_eV": 0.0, "states_at_fermi_level_per_eV_per_atom": 0.21, "unenhanced_sommerfeld_coefficient_mJ_per_K2_per_mol_of_atoms": 0.49, "density_g_per_cm3": 9.43, "volume_Å3_per_atom": 16.62, "magnetic_order": "none", "dimensions_of_bonding": 3, "is_polar": true, "nearest_neighbours_Å": {"Ag–Zn": 2.59, "Ag–Ga": 2.6, "Ag–Ag": 2.84}, "neighbours": {"Ag1": "1 Zn at 2.59 Å, 2 Ga at 2.60 Å and 8 Ag (2 at 2.84, 4 at 2.97 and 2 at 3.00 Å)", "Ag2": "2 Zn at 2.60 Å, 1 Ga at 2.61 Å and 8 Ag (2 at 2.84, 2 at 2.93 and 4 at 2.95 Å)", "Ag3": "8 Ag (2 at 2.84, 4 at 2.95 and 2 at 3.00 Å), 2 Zn at 2.94 Å and 4 Ga at 2.97 Å", "Ag4": "8 Ag (2 at 2.84, 2 at 2.93 and 4 at 2.97 Å), 4 Zn at 2.94 Å and 2 Ga at 3.00 Å", "Zn": "9 Ag (1 at 2.59, 2 at 2.60 and 6 at 2.94 Å) and 2 Zn at 2.84 Å", "Ga": "9 Ag (3 at 2.60 to 2.61 and 6 at 2.97 to 3.00 Å) and 2 Ga at 2.84 Å"}, "lowest_mixture_of_other_formulas": [{"formula": "Ag3Ga", "space_group": "R3", "share_of_atoms": 0.476, "formation_energy_eV_per_atom": -0.014, "structure_is_by_analogy": true}, {"formula": "Ag6Zn7", "space_group": "R-3m", "share_of_atoms": 0.309, "formation_energy_eV_per_atom": -0.052, "structure_is_from": "Alexandria"}, {"formula": "Ag7Ga2", "space_group": "P-62m", "share_of_atoms": 0.214, "formation_energy_eV_per_atom": -0.014, "structure_is_by_analogy": true}], "energy_above_that_mixture_meV_per_atom": 24}, "notes_on_the_results": {"notes": ["The crystal lies 34 meV per atom above another structure of this formula, one from Alexandria in space group Pnma. That structure has a formation energy of −0.036 eV per atom and 16.4 Å³ per atom, and is listed with 24 atoms in its primitive cell. On its own mesh of k-points, that structure's gap is zero in r²SCAN.", "No lower state came from starting with parallel spins."]}, "run_times": {"relaxation_and_ground_state": ["The learned potential PET-MAD, first guess at the structure, which DFT may not use (6 atoms): 12 s on 4 vCPUs (AMD EPYC).", "r²SCAN single point, 5 runs (6 atoms): from 16 s (120 k-points, spin-polarised) to 33 s (324 k-points, spin-polarised, light settings) on 4 vCPUs, summing to 1.7 min.", "r²SCAN relaxation (6 atoms, 392 k-points, 6 steps): 49 s on 4 vCPUs (Intel Xeon).", "r²SCAN relaxation (6 atoms, 900 k-points, 5 steps): 23 s on 16 vCPUs (Intel Xeon).", "r²SCAN single point with band energies (6 atoms, 440 k-points, bands at 371 k-points): 7 s on 16 vCPUs (AMD EPYC).", "Together these used 19 vCPU-minutes."]}}